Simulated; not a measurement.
{"formula": "WSe2", "space_group": "P6_3/mmc", "property": "point defect", "of": {"defect": "interstitial Ar"}, "method": {"name": "DD-RSH-CAM supercell at one k-point, with the atoms relaxed from where r²SCAN+rVV10 left them after a search in PBEsol, and corrected for its size", "program": "VASP 6.6.1, with our DFT code for the band gap and the permittivities, and pydefect 0.10.1 for the correction", "known_error": "This sort of defect wasn't checked systematically, but donors' levels deeper than 0.1 eV were 0.4 eV from measured ones on average, and anion vacancies' 0.2 eV; those tests had no relaxation in the hybrid. This method failed a later check on impurities of many sorts, though it would have passed without the cases in Ge. It missed 6 of 24 measured levels, and we allowed at most a fifth. With each missed one put at a band edge, it was off by 19% of the gap on average, and a guess of mid-gap by 28%. That leaves out 82 more, which it hadn't settled or hadn't been run for. Of the 17 in hosts other than Ge it missed 3, and was off by 14%, against that guess's 25%."}, "notes": ["Charges from +2 to −2 were calculated, in a supercell of 54 atoms whose images lie 9.9 Å apart. There, at one mean-value k-point, away from Γ, VASP relaxed 14 defect structures with PBEsol, and then, with r²SCAN+rVV10, the best at each charge that the defect held. A relaxation stops, often at its first step in the second functional, once it is predicted to gain under 4 meV more in the first or 8 meV in the second, and that gain is counted. One that runs out of steps may have up to 50 meV left. The size correction (after Kumagai and Oba) uses a static permittivity of 6.4 to 14.6 by axis.", "Only its likeliest places were calculated, so a lower one may have been missed. Only the nearest neighbours are listed, so longer bonds may be left out.", "The remaining notes are on the crystal's structure and ground state.", "The gap in r²SCAN+rVV10 is typically 20 to 30% too narrow, by our tests."], "caution": "Some of these results are doubtful; see the notes after them.", "structure": {"cell": {"a": 3.3, "c": 13.149}, "sites": [["W", "2c", "1/3", "2/3", 0.25], ["Se", "4f", "1/3", "2/3", 0.6233]], "relaxed_in": "r²SCAN+rVV10", "starting_structure": "a measured one from the Crystallography Open Database"}, "values": {"stable_charges": null, "transition_levels": null}, "ground_state": {"method": "r²SCAN+rVV10", "program": "our DFT code", "energy_above_hull_meV_per_atom": 0, "magnetic_order": "none"}, "notes_on_the_results": {"notes": ["The defect's levels aren't settled, since at a charge of +2 the whole cell rearranged. Started from the same rearrangement, the perfect supercell gains nothing that matters in PBEsol, so the rearrangement is the defect's own, and reaches too far for this cell. The study goes on without counting those runs of the defect, so none of the numbers below is settled.", "VASP then relaxed the perfect cell and three of the defect's structures in DD-RSH-CAM, on the same lattice but without dispersion forces. The perfect cell's atoms moved by up to 0.02 Å, which gained 0.21 eV, and the defect's structures were given the same moves beforehand. The valence-band top is the perfect cell's highest level, moved by r²SCAN's step from its k-point to the true top. The gap of 1.52 eV is DD-RSH-CAM's by our DFT code on r²SCAN's structure, plus the 0.02 eV by which relaxing widened it at the cell's k-point. These values leave out spin–orbit coupling, which narrows the ground state's gap by 0.08 eV. DD-RSH-CAM's share of exact exchange falls from 100% at short range to 8% at long range, which is the inverse of the crystal's electronic permittivity, and is half way between at 0.4 Å. Where a band edge is made of d levels whose shell isn't full, DD-RSH-CAM's gap can be far too wide: by 1 to 3 eV in the monoxides from MnO to NiO (Liu et al., 2020, J. Phys.: Condens. Matter 32, 015502). In our tests it is 0.7 eV too wide in TiO₂, whose shell is empty, and in LiCoO₂, whose cobalt has no moment, it is 6.5 eV where HSE06 gives 4.2.", "The states that are counted give no level in the gap.", "Counting from the valence-band top, the study from r²SCAN+rVV10's energies, in HSE06's gap of 1.5 eV, has no level in the gap.", "At a charge of 0, it has 6 Se at 2.77 Å.", "The defect's own relaxation in DD-RSH-CAM gained 0.02 eV at +2, 0.03 eV at +1 and 0.01 eV at 0.", "At a charge of +2 at least one starting structure didn't settle, or rearranged the whole cell, and is left out.", "No functional gave this defect settled charges or levels, so there are none to compare.", "Across a series of dopants between the atoms in this crystal, r²SCAN+rVV10, HSE06 and DD-RSH-CAM mostly agree on the trend of the levels that all three give as values. Among 8 dopants, 18 pairs of those levels have the same charges and lie at least 5% of the gap apart in some functional, and all three put 17 of these pairs in the same order. That leaves out any level that one of them doesn't settle, on which they may agree less. On whether a dopant can turn positive, negative, both or neither anywhere in the gap, they agree for 10 of the 11 whose stable charges all three give."]}, "run_times": {"this_property": ["Our DFT code, r²SCAN DFPT permittivity and Born charges with their ground state (6 atoms, 128 k-points, further k-points of its own for the field's response): 41 s on 4 vCPUs (Intel Xeon).", "Our DFT code, RPA@r²SCAN dielectric matrix at one q-point with its ground state (6 atoms, 9 k-points, 1,113 empty bands, 150 eV screening cutoff): 21 s on 16 vCPUs (Intel Xeon).", "Our DFT code, DD-RSH-CAM single point (6 atoms, 128 k-points): 33 s on 16 vCPUs (Intel Xeon).", "Our DFT code, DD-RSH-CAM's screened stand-in single point with band energies (6 atoms, 128 k-points, bands at 3 k-points): 23 s on 16 vCPUs (AMD EPYC).", "Our DFT code, r²SCAN single point, 2 runs (6 atoms): 4 s (363 k-points) and 6 s (98 k-points) on 4 vCPUs.", "Our DFT code, r²SCAN single point with band energies, 3 runs (6 atoms): from 4 s (98 k-points, bands at 27 k-points) to 15 s (243 k-points, bands at 4 k-points) on 4 vCPUs, summing to 28 s.", "Our DFT code, HSE06 single point with band energies (6 atoms, 128 k-points, bands at 3 k-points): 21 s on 16 vCPUs (AMD EPYC).", "Our DFT code, r²SCAN DFPT Γ-point phonons, permittivity and Born charges with their ground state (6 atoms, 128 k-points, further k-points of its own for the field's response): 44 s on 4 vCPUs (AMD EPYC 9R45).", "pydefect, finite-size charge corrections, 16 runs: 2 to 3 s each on 4 vCPUs, summing to 35 s.", "Its runs, timed or not, include those on the perfect crystal, and the semilocal search for the defect's structures."]}}